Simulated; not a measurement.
{"formula": "Y7Te2", "space_group": "Pnma", "property": "relaxed structure and formation energy", "method": {"name": "r²SCAN+rVV10", "program": "dft", "known_error": "On compounds with a large volume per atom in our tests, it missed measured formation enthalpies by 0.06 eV per atom and volumes by 1.7% on average. Its competing phases and elements may have used any of our builds. Put on one zero, their energies agreed within 0.13 meV per atom in nine of ten, but about one magnetic run in fifty ended in another state."}, "notes": ["The values with spin–orbit coupling rest on a further run, with no atom moved and the spins started along c. All the others leave it out.", "The hull is built from a list of measured and predicted phases of these elements, in the same method. Most of those were relaxed by a learned potential and then loosely by DFT, which in a few left the potential's cell as it was.", "In our tests the cohesive energies of 22 transition metals missed by 0.4 eV per atom on average, and a compound carries its elements' errors in proportion.", "The states at the Fermi level are averaged over about 0.1 eV.", "A label such as Y1 counts that element's sites, in the structure's order.", "The formation energy is relative to hcp Y (ferromagnetic in r²SCAN+rVV10, unlike the real metal; the moments lower that metal by about 40 meV per Y atom) and trigonal Te.", "Our list of phases has no other structure of this formula, so none was compared.", "r²SCAN+rVV10 can give a metal moments that are too large, or that the real one lacks, and can choose the wrong order."], "caution": "Some of these results are doubtful; see the notes after them.", "structure": {"cell": {"a": 23.055, "b": 3.957, "c": 12.231}, "sites": [["Y", "4c", 0.0251, 0.25, 0.1118], ["Y", "4c", 0.0992, 0.25, 0.8513], ["Y", "4c", 0.1712, 0.25, 0.507], ["Y", "4c", 0.2789, 0.25, 0.2333], ["Y", "4c", 0.3458, 0.25, 0.566], ["Y", "4c", 0.4291, 0.25, 0.1371], ["Y", "4c", 0.4475, 0.25, 0.8582], ["Te", "4c", 0.1433, 0.25, 0.2576], ["Te", "4c", 0.2313, 0.25, 0.9353]], "relaxed_in": "r²SCAN+rVV10", "before_relaxation": {"source": "a calculated one from the Materials Project", "space_group": "Pnma", "cell": {"a": 23.215, "b": 3.967, "c": 12.167}, "sites": [["Y", "4c", 0.0245, 0.25, 0.1176], ["Y", "4c", 0.1015, 0.25, 0.8623], ["Y", "4c", 0.1703, 0.25, 0.52], ["Y", "4c", 0.2765, 0.25, 0.2458], ["Y", "4c", 0.3457, 0.25, 0.5796], ["Y", "4c", 0.4268, 0.25, 0.1502], ["Y", "4c", 0.4517, 0.25, 0.8735], ["Te", "4c", 0.1396, 0.25, 0.2713], ["Te", "4c", 0.2326, 0.25, 0.9505]]}}, "values": {"formation_energy_eV_per_atom": -0.667, "energy_above_hull_meV_per_atom": 51, "cohesive_energy_eV_per_atom": 4.6, "band_gap_eV": 0.0, "states_at_fermi_level_per_eV_per_atom": 0.56, "unenhanced_sommerfeld_coefficient_mJ_per_K2_per_mol_of_atoms": 1.32, "density_g_per_cm3": 5.22, "volume_Å3_per_atom": 30.99, "magnetic_order": "ferrimagnetic", "kind_of_order_is_decided_in_this_method": false, "net_moment_μB_per_formula_unit": 0.44, "formation_energy_with_spin_orbit_eV_per_atom": -0.663, "band_gap_with_spin_orbit_eV": 0.0, "states_at_fermi_level_with_spin_orbit_per_eV_per_atom": 0.56, "dimensions_of_bonding": 3, "is_polar": false, "nearest_neighbours_Å": {"Y–Te": 3.08, "Y–Y": 3.35}, "neighbours": {"Y1": "1 Te at 3.26 Å and 12 Y at 3.51 to 3.96 Å", "Y2": "1 Te at 3.21 Å and 11 Y at 3.35 to 3.96 Å", "Y3": "3 Te at 3.12 Å and 6 Y (2 at 3.43, 2 at 3.59 and 2 at 3.84 Å)", "Y4": "4 Te (1 at 3.14, 2 at 3.17 and 1 at 3.81 Å) and 9 Y at 3.59 to 4.05 Å", "Y5": "4 Te (2 at 3.08 and 2 at 3.10 Å) and 4 Y (2 at 3.52 and 2 at 3.62 Å)", "Y6": "11 Y at 3.35 to 3.96 Å", "Y7": "2 Te at 3.13 Å and 9 Y at 3.44 to 3.96 Å", "Te1": "7 Y at 3.08 to 3.26 Å", "Te2": "8 Y (7 at 3.10 to 3.21 and 1 at 3.81 Å)"}, "lowest_mixture_of_other_formulas": [{"formula": "Y8Te3", "space_group": "C2/m", "share_of_atoms": 0.815, "formation_energy_eV_per_atom": -0.882, "structure_is_from": "the Materials Project"}, {"formula": "Y", "share_of_atoms": 0.185}], "energy_above_that_mixture_meV_per_atom": 51}, "notes_on_the_results": {"notes": ["DFT reaches this structure both by itself and after a learned potential has taken the relaxation's first steps. No distortion of lower symmetry was looked for, except any that an order of spins or orbitals brings, so the crystal may be unstable against one.", "Through their 1 to 4 Te, Y1 to Y5 and Y7 each share a face with 0 to 1 Y, edges with 0 to 7 Y, and corners with 6 to 18 Y (Y–Te–Y 62 to 141°).", "The magnetic order is undecided, since the lowest states are too close to rank with confidence.", "In its magnetic order, a distortion shifts atoms by up to 0.03 Å, which is averaged out in the structure that is given. Before that averaging, half of Y4 has 4 Te (1 at 3.15, 2 at 3.19 and 1 at 3.77 Å) and half has 4 Te (1 at 3.13, 2 at 3.16 and 1 at 3.84 Å)."]}, "run_times": {"relaxation_and_ground_state": ["The learned potential PET-MAD, first guess at the structure, which DFT may not use (36 atoms): 14 s on 4 vCPUs (AMD EPYC).", "r²SCAN+rVV10 single point, 89 runs: from 28 s (36 atoms, 40 k-points, light settings) to 37 min (72 atoms, 24 k-points, spin-polarised, light settings) on 16 vCPUs (AMD EPYC), summing to 6.8 h.", "r²SCAN+rVV10 relaxation, 7 runs (36 atoms, spin-polarised): from 3.3 min (16 k-points, 6 steps) to 7.6 min (96 k-points, 2 steps) on 16 vCPUs, summing to 39 min.", "r²SCAN+rVV10 single point, 3 runs (spin-polarised, light settings): from 11 min (36 atoms, 40 k-points) to 34 min (72 atoms, 24 k-points) on 16 vCPUs (AMD EPYC), summing to 66 min.", "r²SCAN+rVV10 single point, 3 runs (36 atoms, 40 k-points, spin-polarised, light settings): 20 to 36 min each on 32 vCPUs (AMD EPYC), summing to 83 min.", "r²SCAN+rVV10 single point, with its SCF unconverged, 3 runs (36 atoms, 40 k-points, spin-polarised, light settings): 16 to 17 min each on 16 vCPUs (AMD EPYC), summing to 48 min.", "r²SCAN+rVV10 single point with band energies (36 atoms, 96 k-points, bands at 66 k-points, spin-polarised): 4.7 min on 16 vCPUs (AMD EPYC).", "r²SCAN+rVV10 single point with density of states (36 atoms, 24 k-points, 192-point k-mesh for the density of states, spin-polarised): 3.3 min on 16 vCPUs (AMD EPYC).", "r²SCAN+rVV10+SOC single point with density of states, with its SCF unconverged (36 atoms, 24 k-points, 192-point k-mesh for the density of states): 66 min on 16 vCPUs (AMD EPYC).", "r²SCAN+rVV10+SOC single point with density of states (36 atoms, 24 k-points, 192-point k-mesh for the density of states): 1.9 h on 32 vCPUs (AMD EPYC).", "Together these used 276 vCPU-hours."]}}